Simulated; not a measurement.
{"formula": "Ba2Zr7O16", "space_group": "R-3", "property": "point defect", "of": {"defect": "La on Ba's site"}, "method": {"name": "r²SCAN supercell at one k-point, searched from several starting structures in PBEsol, relaxed in VASP, given its energies by single points in our DFT code, corrected for its size, and set against HSE06's band edges", "program": "VASP 6.6.1 for the supercells' structures, with our DFT code for their energies, our DFT code for the band edges and the permittivity, and pydefect 0.10.1 for the correction", "known_error": "Twenty donors' levels were 0.15 eV from measured ones on average, but the seven deeper than 0.1 eV were 0.4 off and the worst 1.4; formation energies were 0.5 eV off for Schottky and Frenkel pairs, nearly all in halides, and a like calculation of neutral oxygen vacancies was 0.8 eV off. All those tests but the oxygen vacancies' had VASP's energies for the supercells, and not our DFT code's. The cells weren't relaxed again in our DFT code, which would usually change the energies only slightly."}, "notes": ["Charges from +1 to −1 were calculated, in a supercell of 75 atoms whose images lie 9.8 Å apart. There, at one mean-value k-point, away from Γ, VASP relaxed ten defect structures with PBEsol, and then, with r²SCAN, the best at each charge that the defect held. A relaxation stops, often at its first step in the second functional, once it is predicted to gain under 4 meV more in the first or 8 meV in the second, and that gain is counted. One that runs out of steps may have up to 50 meV left. The size correction (after Kumagai and Oba) uses a static permittivity of 21 to 24 by axis.", "The remaining notes are on the crystal's structure and ground state.", "The gap in r²SCAN is typically 20 to 30% too narrow, by our tests."], "caution": "Some of these results are doubtful; see the notes after them.", "values": {"host_band_gap_eV": 5.42, "stable_charges": [1, 0], "further_charges_may_be_stable": true, "transition_levels": [{"charges": "+1/0", "above_valence_band_eV": null, "below_conduction_band_eV": null}], "formation_energy_with_fermi_level_at_valence_band_top_eV": {"+1": -4.83, "0": null}, "formation_energy_with_fermi_level_in_mid_gap_eV": -2.12, "growth_for_these_energies": {"favours_the_defect": "most", "chemical_potentials_from_elements_at_0_K_eV": {"La": -1.55, "Ba": -1.34}, "in_equilibrium_with": ["the phases into which the crystal would decompose, in its place", "solid ZrO₂ from the Materials Project", "solid BaZrO₃ from the Materials Project", "solid ZrO (structure by analogy)", "solid La₂Zr₂O₇ from the Materials Project"]}}, "structure": {"cell": {"a": 6.479, "c": 27.197}, "sites": [["Ba", "6c", 0, 0, 0.3337], ["Zr", "3a", 0, 0, 0], ["Zr", "18f", 0.0021, 0.3689, 0.8837], ["O", "6c", 0, 0, 0.2342], ["O", "6c", 0, 0, 0.4315], ["O", "18f", 0.0054, 0.2693, 0.9551], ["O", "18f", 0.0132, 0.2889, 0.1374]], "relaxed_in": "r²SCAN", "starting_structure": "a calculated one from the Materials Project"}, "ground_state": {"method": "r²SCAN", "program": "our DFT code", "energy_above_hull_meV_per_atom": 34, "magnetic_order": "none"}, "notes_on_the_results": {"notes": ["Aligned by the mean electrostatic potential, HSE06's valence-band top lies 0.71 eV below r²SCAN's, and its conduction-band bottom 0.41 eV above r²SCAN's, whose gap is 4.30 eV with the supercell's settings. Unless it is said below, a deep level stays put while those edges move, so its depth changes by that edge's shift.", "The formation energies and levels are from single points in our DFT code with r²SCAN, at the same k-point, on the structures that VASP relaxed: the perfect cell's and the defect's at a charge of +1. The elements' energies are our DFT code's too, as the chemical potentials are. The structures, the spins, the orbitals that decide which states count, the trapped electron's binding and the band masses are VASP's. So are r²SCAN's own gap and band edges above.", "The level (+1/0) isn't settled: at a charge of 0, the search for a trapped electron found only one that has at most a quarter of its orbital on any one atom, and whose depth this method can't give. It isn't known whether the defect can turn negative.", "At a charge of +1, it has 8 O at 2.50 to 2.65 Å, where Ba had 8 O at 2.66 to 2.71 Å.", "These energies put the crystal 34 meV per atom above its competing phases of other formulas, so it is taken as level with them, which narrows the chemical potentials' range or fixes them.", "Where La has a partly filled d or f shell, its levels are less sure, since r²SCAN misplaces such a shell. At a charge of −1 the extra electrons spread widely from each of the search's usual starting structures that settled in PBEsol, whose conduction band lies too low. So four distorted starting structures were relaxed again at a k-point where that band lies 0.10 eV higher. None gave a settled structure with those electrons localised in the gap. A DX centre isn't ruled out.", "These further numbers aren't settled. At a charge of 0 the search for a trapped electron found one that is bound by 0.52 eV, but only 14% of it lies on its leading atom. The distortion that traps the electron costs 0.97 eV, so that its light would peak at 3.93 eV.", "These numbers aren't settled, and are only for information. With the Fermi level at the valence-band top, the formation energy came out at 0.54 eV or less at a charge of 0. A bound isn't a run's energy, but that of the next charge with a weakly bound carrier added.", "O₂ is taken as no richer than at 1000 K and 1 bar, and all else is at 0 K. With the Fermi level less than 4.83 eV above the valence-band top its energy is below zero, so it would form until it had pushed the Fermi level back.", "Only the nearest neighbours are listed, so longer bonds may be left out. HSE06 often makes so wide a gap too narrow, by a few tenths of an eV or, in the widest, by over 2 eV, so levels may lie further from one edge or both than is given, and one just inside the true gap may be missed. The edges' error also passes into the formation energies of charged states, and of those with a shallow or localised carrier."]}, "run_times": {"this_property": ["Our DFT code, r²SCAN single point (25 atoms, 32 k-points): 13 s on 4 vCPUs (Intel Xeon Platinum 8259CL).", "Our DFT code, HSE06 single point with band energies (25 atoms, 25 k-points, bands at 4 k-points): 82 s on 16 vCPUs (AMD EPYC).", "Our DFT code, r²SCAN single point with band energies (25 atoms, 81 k-points, bands at 4 k-points): 16 s on 4 vCPUs (AMD EPYC).", "Our DFT code, r²SCAN DFPT Γ-point phonons, permittivity and Born charges with their ground state (25 atoms, 32 k-points, further k-points of its own for the field's response): 55 s on 16 vCPUs (Intel Xeon).", "pydefect, finite-size charge corrections, 14 runs: 2 to 3 s each on 4 vCPUs (AMD EPYC), summing to 33 s.", "Our DFT code, r²SCAN single point, 2 runs (75 atoms, 1 k-point): 22 s and 40 s (charged cell) on 4 vCPUs (Intel Xeon).", "Its runs, timed or not, include those on the perfect crystal, and any on an element, but not those behind its hull of competing phases."]}}